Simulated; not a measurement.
{"formula": "La2Rh5Zn12", "space_group": "R-3m", "property": "electric field gradients and quadrupole couplings", "method": {"name": "r²SCAN", "program": "dft", "known_error": "In our tests on 74 crystals, 83 quadrupole couplings of various elements lay typically 10% from the measured ones, and within 25% four times in five, though small ones can be far off."}, "notes": ["The gradients are for atoms at rest. Vzz is the tensor's principal value of largest size. A coupling is the size of eQVzz/h, for the isotope's tabulated quadrupole moment Q (Stone, IAEA, INDC(NDS)-0833, 2021). A site's number counts its element's sites in the structure's order."], "caution": "Some of these results are doubtful; see the notes after them.", "structure": {"cell": {"a": 9.072, "c": 13.016}, "sites": [["La", "6c", 0, 0, 0.3251], ["Rh", "6c", 0, 0, 0.1], ["Rh", "9d", 0.5, 0, 0.5], ["Zn", "18f", 0.2834, 0, 0], ["Zn", "18h", 0.1646, 0.8354, 0.1777]], "relaxed_in": "r²SCAN", "starting_structure": "a calculated one from the Alexandria database"}, "values": {"sites": {"La": {"Vzz_1e21_V_per_m2": 0.24, "asymmetry": 0.0, "Vzz_axis": "along c (towards a neighbouring Rh)", "isotope": "139La", "quadrupole_coupling_size_MHz": 1.19, "highest_NQR_line_MHz": 0.255}, "Rh1": {"Vzz_1e21_V_per_m2": 6.03, "asymmetry": 0.0}, "Rh2": {"Vzz_1e21_V_per_m2": -2.72, "asymmetry": 0.14}, "Zn1": {"Vzz_1e21_V_per_m2": -7.32, "asymmetry": 0.05, "isotope": "67Zn", "quadrupole_coupling_size_MHz": 21.6, "highest_NQR_line_MHz": 6.47}, "Zn2": {"Vzz_1e21_V_per_m2": 3.83, "asymmetry": 0.97, "isotope": "67Zn", "quadrupole_coupling_size_MHz": 11.3, "highest_NQR_line_MHz": 3.0}}}, "ground_state": {"method": "r²SCAN", "program": "dft", "energy_above_hull_meV_per_atom": 94, "magnetic_order": "none"}, "notes_on_the_results": {"notes": ["At La, a coarser mesh of k-points changes the gradient by 24%.", "At Rh1, Rh2, Zn1 and Zn2, a coarser mesh of k-points may change the gradient by up to a quarter, or by 0.04 × 10²¹ V/m² where it is small.", "Where the asymmetry is near 1, Vzz's sign and axis say little."]}, "run_times": {"this_property": ["r²SCAN single point with electric field gradients, 2 runs (19 atoms): 32 s (400 k-points) and 45 s (720 k-points) on 16 vCPUs (Intel Xeon)."]}}